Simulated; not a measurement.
{"formula": "Co2(SO4)3", "space_group": "R-3c", "property": "refractive index and optical absorption", "method": {"name": "r²SCAN+U by independent particles, moved to HSE06's gap, without excitons, local fields, phonons or spin–orbit coupling", "program": "dft", "known_error": "We have no test on magnets, and in our tests on 54 other crystals with direct gaps over 1.2 eV, it missed the refractive index measured below the gap by 3% on average."}, "notes": ["The onsets share the error of HSE06's gap. In our tests on 44 magnetic insulators of 3d metals, HSE06 missed the measured gap, mostly an edge of absorption, by 0.7 eV on average, and was usually too wide.", "Coordinates of k are in the reciprocal axes of the conventional cell.", "The remaining notes are on the crystal's structure and ground state.", "In our tests on oxides, the gap in r²SCAN with a U missed measured ones by 0.5 eV on average, and was about as often too wide as too narrow.", "r²SCAN+U can choose the wrong magnetic order, or give one to a crystal that really has none."], "caution": "Some of these results are doubtful; see the notes after them.", "structure": {"cell": {"a": 8.523, "c": 20.831}, "sites": [["Co", "12c", 0, 0, 0.1412], ["S", "18e", 0.2925, 0, 0.25], ["O", "36f", 0.009, 0.201, 0.1914], ["O", "36f", 0.0226, 0.193, 0.9167]], "relaxed_in": "r²SCAN+U (U = 2.3 eV on Co)", "starting_structure": "a calculated one from the Alexandria database"}, "values": {"refractive_index_at_long_wavelengths": 1.98, "electronic_permittivity": 3.92, "refractive_index_at_589_nm": 2.4, "refractive_index_at_589_nm_by_polarisation": {"across c": 2.47, "along c": 2.27}, "birefringence_at_long_wavelengths": 0.077, "birefringence_at_589_nm": 0.204, "abbe_number": null, "onset_of_direct_absorption_at_1_per_μm_eV": 2.19, "onset_above_band_gap_eV": 0.03, "onset_of_direct_absorption_at_10_per_μm_eV": 2.45, "direct_absorption_at_589_nm_per_μm": 0, "efficiency_of_an_ideal_solar_cell_0.5_μm_thick_by_direct_absorption_percent": 18.1}, "ground_state": {"method": "r²SCAN+U", "program": "dft", "energy_above_hull_meV_per_atom": 42, "magnetic_order": "antiferromagnetic", "kind_of_order_is_decided_in_this_method": false}, "notes_on_the_results": {"notes": ["Every transition is moved up by 1.17 eV, which makes the least direct gap 2.17 eV, as in HSE06. That is also its band gap, to within 0.02 eV.", "The transition across r²SCAN+U's least direct gap, at a point near k = (0, 0, 0.4), is weak: its Kane energy 2|p|²/m is 0.03 eV, as a mean over polarisations (0.04 across c and 0.00 along c). No transition at that point up to 3.0 eV higher has a mean Kane energy of 1 eV.", "Some polarisation reaches 1 per μm at 2.18 eV, and at 2.41 eV all of them do, a spread of 0.23 eV. By axis, it is first reached at 2.18 eV across c and 2.41 eV along c.", "Up to 9 eV, the mean ε₂, smoothed, has peaks of 8.3 at 2.8 eV, 3.2 at 4.7 eV, 1.3 at 6.4 eV and 0.35 at 8.2 eV.", "The mean index rises by 0.7367 from 656 to 486 nm, for an Abbe number of 1.9, which doesn't count, since the crystal absorbs at or near those wavelengths.", "Sunlight (AM1.5G) offers 11.3 mA/cm² above the band gap of 2.16 eV, of which a film 500 nm thick on a mirror, with no reflection at its front, absorbs 10.6. With only the radiative loss of a perfect absorber with that gap, a film's efficiency would be 18.1%. That is as uncertain as the absorption near the edge.", "The shift exceeds the gap that it corrects, so the strength of the absorption near the edge is uncertain. Where that absorption is strong, the index is uncertain too, even at long wavelengths. In a magnet one shift for all transitions is crude, and those within an ion's own shell, which colour many such crystals, are missing.", "The remaining notes are on the crystal's structure and ground state.", "Another structure of this formula, one built by analogy with a form of Fe₂S₃O₁₂, in space group P-1, lies 13 meV per atom below the crystal."]}, "run_times": {"this_property": ["HSE06 single point with band energies (34 atoms, 16 k-points, bands at 4 k-points, spin-polarised): 2.0 min on 16 vCPUs (AMD EPYC).", "r²SCAN+U single point with independent-particle optics, 2 runs (34 atoms, 108 k-points, spin-polarised): 82 s (1 k-point for the optics, 63 empty bands) and 33 min (116 empty bands) on 16 vCPUs (AMD EPYC).", "Together these used 9.7 vCPU-hours."]}}